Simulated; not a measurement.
{"formula": "BaIn", "space_group": "Cmcm", "property": "electron–phonon coupling and superconductivity", "method": {"name": "Harmonic phonons and their coupling to the electrons by linear response in r²SCAN, without spin–orbit coupling, and then the isotropic Eliashberg equations, with an assumed μ* of 0.13, the conventional value (arXiv:cond-mat/9604124), which we take at the phonons' root mean square energy", "program": "dft", "known_error": "In our tests on 39 superconductors it gave 0.3 to 5.5 times the measured transition temperature, and typically 1.3 times, on 20 its λ was typically 1.5 times the value inferred from experiment, and a few metals that hardly superconduct, or don't, got transitions of up to 12 K."}, "notes": ["The mesh of phonons stands for a supercell 11 Å wide. The electrons' smearing of 0.4 eV, with which the phonons were calculated, can hide a weak charge-density wave. For the sums over the Fermi surface, the phonons and their coupling were interpolated onto a much denser mesh.", "A transition temperature of zero means that none was found down to 0.1 K."], "structure": {"cell": {"a": 8.243, "b": 12.696, "c": 5.579}, "sites": [["Ba", "4c", 0, 0.1263, 0.25], ["Ba", "4c", 0, 0.678, 0.25], ["In", "8g", 0.198, 0.4233, 0.25]], "relaxed_in": "r²SCAN", "starting_structure": "a calculated one from the Materials Project"}, "values": {"electron_phonon_coupling_lambda": 0.27, "lambda_by_the_element_that_moves": {"Ba": 0.14, "In": 0.13}, "three_lowest_branches_share_of_lambda_percent": 13, "most_strongly_coupled_share_of_the_zone_that_gives_half_of_lambda_percent": 17, "superconducting_temperature_K": 0.0, "superconducting_temperature_at_other_mu_star_K": {"0.10": 0, "0.16": 0}, "superconducting_temperature_anisotropic_K": 0.0, "sommerfeld_coefficient_with_phonon_enhancement_mJ_per_K2_per_mol_of_formula_units": 1.6, "states_of_both_spins_at_fermi_level_per_eV_per_atom": 0.27, "plasma_energy_eV": 2.0, "root_mean_square_fermi_speed_1e6_m_per_s": 0.45, "coupling_weighted_logarithmic_mean_phonon_energy_meV": 7.9, "coupling_weighted_root_mean_square_phonon_energy_meV": 9.0, "lambda_times_mean_square_phonon_energy_meV2": 22, "phonon_energy_below_which_half_of_lambda_lies_meV": 8.5, "highest_phonon_energy_meV": 15}, "ground_state": {"method": "r²SCAN", "program": "dft", "energy_above_hull_meV_per_atom": 0, "magnetic_order": "none"}, "notes_on_the_results": {"notes": ["With an eighth of the points on the mesh for the Fermi surface, λ comes out 1% lower. The density of states on the mesh for the Fermi surface is 9% above the converged one, so λ is probably about as much too high. The figure that is given for the states at the Fermi level is the converged one, and not the mesh's. There were 2 runs, in which the phonons' mesh, the k-points and the Fermi surface's mesh stood for supercells of the following widths. At 11, 33 and 89 Å, the Fermi surface wasn't well resolved, and λ was 0.27. The run at 11, 33 and 134 Å gave this result. The phonons' own mesh wasn't refined. At q = (0, 1, 0), q = (0, 1, 0.5), q = (0.5, 0.5, 0) and q = (0.5, 0.5, 0.5) in the reciprocal axes of the cell that is given, where a distortion would double the primitive cell, the phonons are merely interpolated, so an instability there could be missed."]}, "run_times": {"this_property": ["r²SCAN single point (8 atoms, 36 k-points): 8 s on 4 vCPUs (Intel Xeon).", "r²SCAN relaxation, 2 runs (8 atoms, 4 steps): 7 s (175 k-points) and 14 s (288 k-points) on 16 vCPUs (Intel Xeon).", "r²SCAN DFPT electron–phonon coupling with its ground state, Boltzmann resistivity and Eliashberg equations, 2 runs (8 atoms, 162 k-points, 6-point q-mesh): 38 min (3,072-point fine k- and q-mesh) and 41 min (10,368-point fine k- and q-mesh) on 60 vCPUs (Intel Xeon).", "Together these used 79 vCPU-hours."]}}